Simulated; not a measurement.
{"formula": "Rb2HgCdCl6", "space_group": "I4/m", "property": "orbital make-up of the electronic states", "method": {"name": "r²SCAN+rVV10, with Löwdin's projections of the states", "program": "our DFT code", "known_error": "In our tests on 61 crystals, our DFT code and VASP agreed within 0.05 eV on a centre and 1 point on a share nine times in ten, but another choice of orbitals often changes a share by 10 to 60% of itself, and typically moves a centre by 0.1 eV, or by 0.3 for an early metal's d and 0.7 for a metal's p."}, "notes": ["Our DFT code projects the states on free atoms' orbitals, made orthogonal by Löwdin's method, and our own script averages over energy, so counts and shares are approximate.", "A shell's centre is the mean energy of the middle 80% of its filled states, over all its element's atoms, and its marks are the means around their 10% and 90% points. Its count includes its share of the bonds, so a formally empty shell has one too.", "In our tests against measurement (in arXiv:1505.05245 and arXiv:2007.11150), r²SCAN put the d states of Zn and Cd 1.6 to 3.2 eV too high.", "Energies are from the valence-band top, and states are counted down to −17 eV. A shell may have gaps between its marks, so its centre is a mean and needn't be a level. Weight in a distant band can pull a mark far out, and the centre too.", "The shares of the highest filled and the lowest empty state are means over any states that are degenerate with them. Those within 0.3 eV can differ, since a flatter band nearby can outweigh that state.", "These states are calculated without spin–orbit coupling, which would split Hg 5d and Rb 4p.", "The remaining notes are on the crystal's structure and ground state.", "The gap of a halide in r²SCAN+rVV10 is typically 25 to 35% too narrow, by our tests."], "caution": "Some of these results are doubtful; see the notes after them.", "structure": {"cell": {"a": 7.178, "c": 10.756}, "sites": [["Rb", "4d", 0, 0.5, 0.25], ["Hg", "2a", 0, 0, 0], ["Cd", "2b", 0, 0, 0.5], ["Cl", "4e", 0, 0, 0.2564], ["Cl", "8h", 0.1911, 0.3094, 0]], "relaxed_in": "r²SCAN+rVV10", "starting_structure": "a calculated one from the Alexandria database"}, "values": {"filled_shells": {"Rb 4p": {"electrons_per_atom": 6.0, "centre_eV": -8.95, "lower_mark_eV": -9.0, "upper_mark_eV": -8.9}, "Hg 5d": {"electrons_per_atom": 10.0, "centre_eV": -5.43, "lower_mark_eV": -5.9, "upper_mark_eV": -3.6}, "Cd 4d": {"electrons_per_atom": 10.0, "centre_eV": -7.04, "lower_mark_eV": -7.3, "upper_mark_eV": -6.4}, "Cl 3p": {"electrons_per_atom": 5.7, "centre_eV": -1.63, "lower_mark_eV": -3.9, "upper_mark_eV": -0.7}}, "shares_within_0.3_eV_of_the_valence_band_top_percent": {"Cl 3p": 83, "Hg 5d": 12, "Cd 4d": 4, "the rest": 1}, "shares_within_0.3_eV_of_the_conduction_band_bottom_percent": {"Cl 3p": 19, "the rest": 81}, "shares_of_the_highest_filled_state_percent": {"Cl 3p": 82, "Hg 5d": 13, "Cd 4d": 4, "the rest": 1}, "shares_of_the_lowest_empty_state_percent": {"Cl 3p": 16, "the rest": 83}}, "ground_state": {"method": "r²SCAN+rVV10", "program": "our DFT code", "energy_above_hull_meV_per_atom": 24, "magnetic_order": "none"}, "notes_on_the_results": {"notes": ["The highest energy at which Rb 4p holds most of the states is −8.85 eV, and the next band begins 1.50 eV above that.", "The rest of the states lies in shells that aren't named, such as most elements' outer s, or in no orbital, as between the atoms. At the conduction-band bottom it is so large that the named shells are a poor description. Most metals' empty p shells aren't projected on, so their neighbours' counts and shares take in part of that weight.", "The remaining notes are on the crystal's structure and ground state.", "The crystal's relaxation began in space group P-1 with 10 atoms in the primitive cell, and ended within 0.03 Å of the higher symmetry of space group I4/m."]}, "run_times": {"this_property": ["Our DFT code, r²SCAN+rVV10 single point with density of states (10 atoms, 5×5×5 k-mesh, 11×11×11 k-mesh for the density of states): 29 s on 16 vCPUs (Intel Xeon)."]}}